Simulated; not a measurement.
{"formula": "K3Zn2F9", "space_group": "P-3m1", "property": "relaxed structure and formation energy", "method": {"name": "r²SCAN", "program": "dft", "known_error": "On oxides and halides in our tests, it missed measured formation enthalpies by 0.07 eV per atom and volumes by 1% on average. Its competing phases and elements may have used any of our builds. Put on one zero, their energies agreed within 0.13 meV per atom in nine of ten, but about one magnetic run in fifty ended in another state."}, "notes": ["A learned potential took the relaxation's first steps, and DFT finished it. No distortion of lower symmetry was looked for, except any that an order of spins or orbitals brings, so the crystal may be unstable against one.", "The hull is built from a list of measured and predicted phases of these elements, in the same method. Most of those were relaxed by a learned potential and then loosely by DFT, which in a few left the potential's cell as it was.", "The states at the Fermi level are averaged over about 0.1 eV.", "A label such as K1 counts that element's sites, in the structure's order.", "The formation energy is relative to bcc K, hcp Zn and F₂ molecules.", "Our list of phases has no other structure of this formula, so none was compared.", "Without a U, r²SCAN can turn an insulating oxide or halide with moments into a metal.", "r²SCAN can give a metal moments that are too large, or that the real one lacks, and can choose the wrong order."], "caution": "Some of these results are doubtful; see the notes after them.", "structure": {"cell": {"a": 5.636, "c": 7.218}, "sites": [["K", "1a", 0, 0, 0], ["K", "2d", "1/3", "2/3", 0.3652], ["Zn", "2d", "1/3", "2/3", 0.842], ["F", "3e", 0.5, 0, 0], ["F", "6i", 0.1738, 0.8262, 0.6938]], "relaxed_in": "r²SCAN", "before_relaxation": {"source": "a calculated one from the Alexandria database", "space_group": "P-3m1", "cell": {"a": 5.763, "c": 7.45}, "sites": [["K", "1a", 0, 0, 0], ["K", "2d", "1/3", "2/3", 0.3665], ["Zn", "2d", "1/3", "2/3", 0.8439], ["F", "3e", 0.5, 0, 0], ["F", "6i", 0.1745, 0.8255, 0.6943]]}}, "values": {"formation_energy_eV_per_atom": -2.447, "energy_above_hull_meV_per_atom": 37, "cohesive_energy_eV_per_atom": 3.4, "band_gap_eV": 0.0, "states_at_fermi_level_per_eV_per_atom": 0.35, "unenhanced_sommerfeld_coefficient_mJ_per_K2_per_mol_of_atoms": 0.82, "density_g_per_cm3": 3.5, "volume_Å3_per_atom": 14.18, "magnetic_order": "ferromagnetic", "kind_of_order_is_decided_in_this_method": false, "net_moment_μB_per_formula_unit": 2.0, "dimensions_of_bonding": 3, "is_polar": false, "nearest_neighbours_Å": {"Zn–F": 1.89, "K–F": 2.79}, "neighbours": {"K1": "12 F (6 at 2.79 and 6 at 2.82 Å) [KF₁₂ cuboctahedron]", "K2": "12 F (3 at 2.84, 6 at 2.85 and 3 at 3.10 Å) [KF₁₂ cuboctahedron]", "Zn": "6 F (3 at 1.89 and 3 at 1.99 Å) [ZnF₆ octahedron]", "F1": "2 Zn at 1.99 Å (180° apart) and 4 K (2 at 2.82 and 2 at 3.10 Å)", "F2": "1 Zn at 1.89 Å and 4 K (1 at 2.79, 1 at 2.84 and 2 at 2.85 Å)"}, "shortest_distances_of_other_pairs_Å": {"K–Zn": 3.44, "K–K": 3.79, "Zn–Zn": 3.97}, "lowest_mixture_of_other_formulas": [{"formula": "K4Zn3F12", "space_group": "I4_1/amd", "share_of_atoms": 0.905, "formation_energy_eV_per_atom": -2.581, "structure_is_by_analogy": true}, {"formula": "KF3", "space_group": "Pnma", "share_of_atoms": 0.095, "formation_energy_eV_per_atom": -1.571, "structure_is_by_analogy": true}], "energy_above_that_mixture_meV_per_atom": 37}, "notes_on_the_results": {"notes": ["Through its 6 F, Zn shares corners with 3 Zn (Zn–F–Zn 180°). That count leaves out K.", "The relaxed crystal is itself among the listed phases, one from Alexandria.", "The magnetic order is undecided, since the lowest states are too close to rank with confidence.", "The Zn ions lie on a symmetry axis and, by a rough count from the net moment, may have their d level partly filled. Uniform strains that split it led to no clearly lower state, but no run started from a Jahn–Teller distortion that alternates from ion to ion. So r²SCAN could have missed a gap that needs such a distortion, or an order of the orbitals or charges."]}, "run_times": {"relaxation_and_ground_state": ["The learned potential PET-MAD, first guess at the structure, which DFT may not use (14 atoms): 8 s on 4 vCPUs (AMD EPYC).", "r²SCAN single point, 11 runs (14 atoms): from 4 s (100 k-points, light settings) to 18 s (192 k-points, spin-polarised, light settings) on 4 vCPUs, summing to 1.7 min.", "r²SCAN single point, 11 runs (spin-polarised): from 7 s (28 atoms, 50 k-points, light settings) to 34 s (56 atoms, 144 k-points) on 16 vCPUs, summing to 3.1 min.", "r²SCAN relaxation (14 atoms, 240 k-points, spin-polarised, 5 steps): 18 s on 16 vCPUs (Intel Xeon).", "r²SCAN single point with band energies, 2 runs (14 atoms, 576 k-points, spin-polarised): 12 s (bands at 6 k-points) and 18 s (bands at 131 k-points) on 16 vCPUs (Intel Xeon).", "Together these used 71 vCPU-minutes."]}}